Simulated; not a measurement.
{"formula": "CaNi6Cu6", "space_group": "Immm", "property": "Bader charges", "method": {"name": "r²SCAN, with Bader's analysis of the density", "program": "our DFT code", "known_error": "In our tests on over 100 crystals, our DFT code's and VASP's mean charges of an element differed by 0.01 e in the median, and by about 0.3 e at most, in perchlorates, where our DFT code's match a calculation with all the electrons."}, "notes": ["Sites are numbered by element in the order of the structure's list, and are given only where an element's atoms differ by 0.05 e or more.", "A Bader charge is not an oxidation state: in a salt it's usually smaller, and in an alloy it also counts how the atoms share the space.", "Our own script averages the atoms' charges, and gives any maximum of the density on a bond between two like atoms of a non-metal or metalloid to those atoms.", "Electrons between the atoms, as in an electride, count as an atom's unless the density has a maximum there."], "values": {"mean_charges_e": {"Ca": 1.38, "Ni": -0.22, "Cu": -0.01}, "charges_of_unlike_sites_e": {"Cu1": 0.03, "Cu2": -0.11, "Cu3": 0.04}, "mean_basin_volumes_Å3": {"Ca": 12.0, "Ni": 12.3, "Cu": 12.3}}, "structure": {"cell": {"a": 4.688, "b": 8.22, "c": 8.276}, "sites": [["Ca", "2a", 0, 0, 0], ["Ni", "4j", 0.5, 0, 0.2307], ["Ni", "8k", 0.25, 0.25, 0.25], ["Cu", "4g", 0, 0.3544, 0], ["Cu", "4h", 0, 0.2799, 0.5], ["Cu", "4i", 0, 0, 0.3519]], "relaxed_in": "r²SCAN", "starting_structure": "a calculated one from the Alexandria database"}, "ground_state": {"method": "r²SCAN", "program": "our DFT code", "energy_above_hull_meV_per_atom": 48, "magnetic_order": "none"}, "run_times": {"this_property": ["Our DFT code, r²SCAN single point with Bader charges (13 atoms, 540 k-points): 17 s on 16 vCPUs (AMD EPYC)."]}}